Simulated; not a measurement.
{"formula": "C8H6Cl2LiN2O5", "space_group": "P-1", "property": "orbital make-up of the electronic states", "method": {"name": "r²SCAN+rVV10, with Löwdin's projections of the states", "program": "our DFT code", "known_error": "In our tests on 61 crystals, our DFT code and VASP agreed within 0.05 eV on a centre and 1 point on a share nine times in ten, but another choice of orbitals often changes a share by 10 to 60% of itself, and typically moves a centre by 0.1 eV, or by 0.3 for an early metal's d and 0.7 for a metal's p."}, "notes": ["Our DFT code projects the states on free atoms' orbitals, made orthogonal by Löwdin's method, and our own script averages over energy, so counts and shares are approximate.", "A shell's centre is the mean energy of the middle 80% of its filled states, over all its element's atoms, and its marks are the means around their 10% and 90% points. Its count includes its share of the bonds, so a formally empty shell has one too.", "Energies are from the valence-band top, and states are counted down to −12 eV. A shell may have gaps between its marks, so its centre is a mean and needn't be a level. Weight in a distant band can pull a mark far out, and the centre too.", "The shares of the highest filled and the lowest empty state are means over any states that are degenerate with them. Those within 0.3 eV can differ, since a flatter band nearby can outweigh that state.", "The rest of the states lies in shells that aren't named, such as most elements' outer s, or in no orbital, as between the atoms. Most metals' empty p shells aren't projected on, so their neighbours' counts and shares take in part of that weight."], "caution": "Some of these results are doubtful; see the notes after them.", "values": {"filled_shells": {"C 2p": {"electrons_per_atom": 2.3, "centre_eV": -5.95, "lower_mark_eV": -10.1, "upper_mark_eV": -2.0}, "O 2p": {"electrons_per_atom": 4.9, "centre_eV": -4.32, "lower_mark_eV": -8.2, "upper_mark_eV": -1.7}, "N 2p": {"electrons_per_atom": 3.5, "centre_eV": -4.02, "lower_mark_eV": -5.6, "upper_mark_eV": -2.5}, "H 1s": {"electrons_per_atom": 0.4, "centre_eV": -7.73, "lower_mark_eV": -8.6, "upper_mark_eV": -5.1}, "Cl 3p": {"electrons_per_atom": 5.0, "centre_eV": -3.73, "lower_mark_eV": -7.1, "upper_mark_eV": -1.7}}, "shares_within_0.3_eV_of_the_valence_band_top_percent": {"C 2p": 46, "O 2p": 38, "N 2p": 13, "Cl 3p": 2, "the rest": 2}, "shares_within_0.3_eV_of_the_conduction_band_bottom_percent": {"C 2p": 54, "O 2p": 32, "N 2p": 8, "Cl 3p": 4, "the rest": 2}, "shares_of_the_highest_filled_state_percent": {"C 2p": 45, "O 2p": 37, "N 2p": 14, "Cl 3p": 2, "the rest": 2}, "shares_of_the_lowest_empty_state_percent": {"C 2p": 53, "O 2p": 32, "N 2p": 9, "Cl 3p": 5, "the rest": 2}}, "structure": {"cell": {"a": 7.745, "b": 7.88, "c": 10.285, "alpha": 94.23, "beta": 106.7, "gamma": 109.37}, "sites": [["Li", "2i", 0.1489, 0.3182, 0.0084], ["C", "2i", 0.1282, 0.3397, 0.4033], ["C", "2i", 0.1711, 0.4045, 0.5401], ["C", "2i", 0.2416, 0.4369, 0.3213], ["C", "2i", 0.3309, 0.5767, 0.6138], ["C", "2i", 0.3939, 0.6129, 0.3912], ["C", "2i", 0.4259, 0.1458, 0.4017], ["C", "2i", 0.4358, 0.6794, 0.5304], ["C", "2i", 0.4874, 0.7127, 0.3063], ["O", "2i", 0.1269, 0.8362, 0.0576], ["O", "2i", 0.1943, 0.5391, 0.9393], ["O", "2i", 0.2066, 0.3744, 0.1991], ["O", "2i", 0.3197, 0.1804, 0.006], ["O", "2i", 0.3706, 0.6346, 0.7386], ["N", "2i", 0.3155, 0.0034, 0.3403], ["N", "2i", 0.4433, 0.2134, 0.7696], ["H", "2i", 0.1809, 0.9476, 0.023], ["H", "2i", 0.1826, 0.6487, 0.98], ["H", "2i", 0.1907, 0.8731, 0.1573], ["H", "2i", 0.2356, 0.5659, 0.86], ["H", "2i", 0.3766, 0.1903, 0.9322], ["H", "2i", 0.4266, 0.2342, 0.0929], ["Cl", "2i", 0.0353, 0.2892, 0.6321], ["Cl", "2i", 0.0628, 0.8566, 0.6825]], "relaxed_in": "r²SCAN+rVV10", "starting_structure": "a measured one from the Crystallography Open Database"}, "ground_state": {"method": "r²SCAN+rVV10", "program": "our DFT code", "energy_above_hull_meV_per_atom": 311, "magnetic_order": "none"}, "notes_on_the_results": {"notes": ["What a shell has below the lowest energy that is counted, as in the 2s bands of N, O and F, is left out, so its count can be short. That limit may run through a band here, so the marks and centres of C 2p may depend on it.", "The remaining notes are on the crystal's structure and ground state.", "In our tests on crystals of molecules, so narrow a gap in r²SCAN+rVV10 was typically 25 to 40% narrower than HSE06's, which may itself be too narrow."]}, "run_times": {"this_property": ["Our DFT code, r²SCAN+rVV10 single point with density of states (48 atoms, 60 k-points, 384-point k-mesh for the density of states): 3.6 min on 16 vCPUs (Intel Xeon)."]}}